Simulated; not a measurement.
{"formula": "La2RuGa6", "space_group": "Fm-3m", "property": "electric field gradients and quadrupole couplings", "method": {"name": "r²SCAN", "program": "dft", "known_error": "In our tests on 74 crystals, 83 quadrupole couplings of various elements lay typically 10% from the measured ones, and within 25% four times in five, though small ones can be far off."}, "notes": ["The gradients are for atoms at rest. Vzz is the tensor's principal value of largest size. A coupling is the size of eQVzz/h, for the isotope's tabulated quadrupole moment Q (Stone, IAEA, INDC(NDS)-0833, 2021)."], "values": {"sites": {"La": {"Vzz_1e21_V_per_m2": 0.0}, "Ru": {"Vzz_1e21_V_per_m2": 0.0}, "Ga": {"Vzz_1e21_V_per_m2": -2.31, "asymmetry": 0.0, "Vzz_axis": "along ⟨100⟩ (towards a neighbouring Ru)", "isotope": "69Ga", "quadrupole_coupling_size_MHz": 9.56, "highest_NQR_line_MHz": 4.78}}}, "structure": {"cell": {"a": 8.955}, "sites": [["La", "8c", 0.25, 0.25, 0.25], ["Ru", "4a", 0, 0, 0], ["Ga", "24e", 0.2847, 0, 0]], "relaxed_in": "r²SCAN", "starting_structure": "a calculated one from the Alexandria database"}, "ground_state": {"method": "r²SCAN", "program": "dft", "energy_above_hull_meV_per_atom": 39, "magnetic_order": "none"}, "notes_on_the_results": {"notes": ["Among the atoms of Ga, Vzz lies along 3 different directions.", "By Löwdin's projections, Ga's p orbital along the axis of Vzz holds 0.71 electrons, and the two across it 0.69 each on average. These counts move charge from anions to cations, so they compare only between sites with like neighbours, and to about 0.03 electron. In our tests an imbalance of under 0.2 electron followed the gradient poorly."]}, "run_times": {"this_property": ["r²SCAN single point with electric field gradients, 2 runs (9 atoms): 13 s (1,024 k-points) and 20 s (13×13×13 k-mesh) on 4 vCPUs (AMD EPYC).", "r²SCAN single point (9 atoms, 8×8×8 k-mesh): 13 s on 4 vCPUs (AMD EPYC).", "Together these used 3.1 vCPU-minutes."]}}